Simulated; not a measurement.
{"formula": "CsNaFe9(PO4)6F2", "space_group": "P-1", "property": "magnetic ground state among collinear orders", "method": {"name": "r²SCAN+U (U = 2.5 eV on Fe)", "program": "dft", "known_error": "On oxides and halides with a U in our tests, it told rightly whether a magnet has a net moment or is an antiferromagnet in 158 of 184, missed measured ordered moments by 0.3 μB on average, and gave an order to 10 of 11 that really have none. Its competing phases and elements may have used any of our builds. Put on one zero, their energies agreed within 0.13 meV per atom in nine of ten, but about one magnetic run in fifty ended in another state."}, "notes": ["The moments are spins alone, and a site's is that within a sphere whose radius is about 0.4 of its atom's shortest bond.", "A label such as Fe1 counts that element's sites, in the structure's order.", "In our tests on oxides, the gap in r²SCAN with a U missed measured ones by 0.5 eV on average, and was about as often too wide as too narrow.", "With a U, an order of the d orbitals can distort a crystal far more than it really does."], "caution": "Some of these results are doubtful; see the notes after them.", "values": {"magnetic_order": "antiferromagnetic", "kind_of_order_is_decided_in_this_method": true, "net_moment_μB_per_formula_unit": 0.0, "site_moments_μB": {"Fe1": [3.47, -3.47], "Fe4": [3.41, -3.41], "Fe3": [3.46, -3.46], "Fe5": [3.39, -3.39], "Fe2": [3.4, -3.4], "O4": [0.04, -0.04], "O6": [0.04, -0.04], "O1": [0.04, -0.04], "O8": [0.05, -0.05], "O2": [0.05, -0.05]}, "list_of_orders": [{"order": "the ground state's order (spins opposed in none of the Fe1–Fe3 pairs at 2.95 Å, all of the Fe4–Fe4 pairs at 3.13 Å, none of the Fe5–Fe5 pairs at 3.22 Å, none of the Fe2–Fe2 pairs at 3.24 Å, all of the Fe2–Fe4 pairs at 3.55 Å, all of the Fe3–Fe5 pairs at 3.56 Å and all of the Fe2–Fe5 pairs at 4.07 Å)", "energy_meV_per_magnetic_atom": -8.0}, {"order": "spins opposed in none of the Fe1–Fe3 pairs at 2.95 Å, all of the Fe4–Fe4 pairs at 3.13 Å, none of the Fe5–Fe5 pairs at 3.22 Å, none of the Fe2–Fe2 pairs at 3.24 Å, all of the Fe2–Fe4 pairs at 3.55 Å, none of the Fe3–Fe5 pairs at 3.56 Å and all of the Fe2–Fe5 pairs at 4.07 Å", "energy_meV_per_magnetic_atom": -7.6}, {"order": "spins opposed in none of the Fe1–Fe3 pairs at 2.95 Å, none of the Fe4–Fe4 pairs at 3.13 Å, none of the Fe5–Fe5 pairs at 3.22 Å, all of the Fe2–Fe2 pairs at 3.24 Å, none of the Fe2–Fe4 pairs at 3.55 Å, all of the Fe3–Fe5 pairs at 3.56 Å and all of the Fe2–Fe5 pairs at 4.07 Å", "energy_meV_per_magnetic_atom": -7.3}, {"order": "spins opposed in all of the Fe1–Fe3 pairs at 2.95 Å, none of the Fe4–Fe4 pairs at 3.13 Å, none of the Fe5–Fe5 pairs at 3.22 Å, none of the Fe2–Fe2 pairs at 3.24 Å, all of the Fe2–Fe4 pairs at 3.55 Å, all of the Fe3–Fe5 pairs at 3.56 Å and none of the Fe2–Fe5 pairs at 4.07 Å", "energy_meV_per_magnetic_atom": -6.1}, {"order": "parallel spins", "energy_meV_per_magnetic_atom": 0}]}, "structure": {"cell": {"a": 8.051, "b": 8.2, "c": 8.75, "alpha": 72.4, "beta": 72.51, "gamma": 81.3}, "sites": [["Cs", "1a", 0, 0, 0], ["Na", "1h", 0.5, 0.5, 0.5], ["Fe", "1b", 0, 0, 0.5], ["Fe", "2i", 0.0988, 0.4812, 0.8144], ["Fe", "2i", 0.2321, 0.2348, 0.519], ["Fe", "2i", 0.3492, 0.6445, 0.0007], ["Fe", "2i", 0.4812, 0.0956, 0.8156], ["P", "2i", 0.1766, 0.6561, 0.3319], ["P", "2i", 0.249, 0.2473, 0.1297], ["P", "2i", 0.344, 0.8214, 0.6709], ["O", "2i", 0.0444, 0.7943, 0.3885], ["O", "2i", 0.0936, 0.3377, 0.0597], ["O", "2i", 0.1171, 0.612, 0.1948], ["O", "2i", 0.1825, 0.1823, 0.319], ["O", "2i", 0.1967, 0.5029, 0.4777], ["O", "2i", 0.2006, 0.9414, 0.6086], ["O", "2i", 0.2838, 0.6385, 0.7737], ["O", "2i", 0.3354, 0.0935, 0.06], ["O", "2i", 0.3599, 0.7212, 0.2328], ["O", "2i", 0.3841, 0.8888, 0.8035], ["O", "2i", 0.3872, 0.3795, 0.0805], ["O", "2i", 0.4974, 0.1987, 0.4727], ["F", "2i", 0.2694, 0.2719, 0.7397]], "relaxed_in": "r²SCAN+U (U = 2.5 eV on Fe)", "starting_structure": "a calculated one from the Open Quantum Materials Database"}, "ground_state": {"method": "r²SCAN+U", "program": "dft", "energy_above_hull_meV_per_atom": 2}, "notes_on_the_results": {"notes": ["By their coarse meshes of k-points, the list's energies can be several meV off.", "The crystal's relaxation began in space group C2/m with 43 atoms in the primitive cell, and didn't keep that symmetry.", "Spins are parallel out to 2.95 Å, and opposed in all of the Fe4–Fe4 pairs at 3.13 Å and in none of the Fe5–Fe5 pairs at 3.22 Å.", "This is the lowest state found from 54 collinear starts. The list's distances and energies, per Fe, are from rougher runs with fewer k-points, on the structure relaxed from parallel spins. With the full k-points, and relaxed only where that promised a gain, this state lies 8.0 meV per Fe below parallel spins. Relaxing this order promised next to no gain, so its structure is the one to which the parallel start relaxed. The list leaves out further states, from −7.1 up.", "The electrons with a U may settle in several states, and this is the lowest that a search found in this cell. The orbitals with a U have less symmetry than the starting structure, and the atoms were free to follow."]}}